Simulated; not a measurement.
{"formula": "Zn2Ge2AsP3", "space_group": "C2", "property": "point defect", "of": {"defect": "Zn vacancy"}, "method": {"name": "HSE06 supercell at one k-point, with the atoms held where r²SCAN left them after a search in PBEsol, and corrected for its size", "program": "VASP 6.6.1, with our DFT code for the band gap and the permittivities, and pydefect 0.10.1 for the correction", "known_error": "This sort of defect wasn't checked systematically, but donors' levels deeper than 0.1 eV were 0.3 eV from measured ones on average, and anion vacancies' 0.5 eV."}, "notes": ["Charges from +2 to −2 were calculated, in a supercell of 48 atoms whose images lie 10.2 Å apart. There, at one mean-value k-point, away from Γ, VASP relaxed 26 defect structures with PBEsol, and then, with r²SCAN, the best at each charge that the defect held. A relaxation stops, often at its first step in the second functional, once it is predicted to gain under 4 meV more in the first or 8 meV in the second, and that gain is counted. One that runs out of steps may have up to 50 meV left. The size correction (after Kumagai and Oba) uses a static permittivity of 12.6 to 13.0 by axis.", "At a charge of 0 or above, the vacancy's holes can bond the anions around it in many ways. So further starting structures brought those anions together, or moved one towards the empty site. The most promising new structures, if any, were also relaxed in r²SCAN, and count where it finds them clearly lower. A still lower one isn't ruled out.", "The remaining notes are on the crystal's structure and ground state.", "The gap in r²SCAN is typically 20 to 30% too narrow, by our tests."], "caution": "Some of these results are doubtful; see the notes after them.", "values": {"host_band_gap_eV": 1.8, "stable_charges": null, "transition_levels": [{"charges": "+2/+1", "above_valence_band_eV": null, "below_conduction_band_eV": null}, {"charges": "+1/0", "above_valence_band_eV": null, "below_conduction_band_eV": null}, {"charges": "0/-2", "above_valence_band_eV": 0.42, "below_conduction_band_eV": 1.38}]}, "structure": {"cell": {"a": 12.142, "b": 5.493, "c": 5.511, "beta": 116.76}, "sites": [["Zn", "4c", 0.1291, 0, 0.8699], ["Ge", "4c", 0.1263, 0.5134, 0.381], ["As", "2a", 0, 0.2564, 0], ["P", "2b", 0, 0.7553, 0.5], ["P", "4c", 0.2501, 0.2594, 0.7441]], "relaxed_in": "r²SCAN", "starting_structure": "a calculated one from the Open Quantum Materials Database"}, "ground_state": {"method": "r²SCAN", "program": "our DFT code", "energy_above_hull_meV_per_atom": 4, "magnetic_order": "none"}, "notes_on_the_results": {"notes": ["VASP then ran HSE06 on four of the defect's structures and on the perfect cell, with the atoms held. Those are the states that were stable in r²SCAN or might become so, and the hybrid hasn't tested any other charge. The valence-band top is the perfect cell's highest level, moved by r²SCAN's step from its k-point to the true top, and the gap of 1.8 eV is HSE06's by our DFT code.", "The level (0/−2) lies 0.42 eV above the valence-band top and 1.38 eV below the conduction-band bottom. It takes more than one electron at once (negative U), and there the charge −1 lies 0.33 eV higher by a hydrogen-like estimate.", "At a charge of −2, its 3 nearest P (at first 2.36 Å away) move about 0.15 Å inwards, and its nearest As (at first 2.44 Å away) moves about 0.3 Å inwards. At a charge of 0, one As atom nearby moves 2.1 Å, into the empty site, and then has 3 P at 2.43 to 2.47 Å. At a charge of +1, with one unpaired electron and 46% of the atoms' spin on two Ge, one As atom nearby moves 2.2 Å, into the empty site, and then has 3 P at 2.40 to 2.43 Å. At a charge of +2, one P atom nearby moves 2.3 Å, into the empty site, and then has 2 P at 2.29 Å and 1 As at 2.39 Å.", "At a charge of 0 and +1 it has in effect become As on Zn's site beside a vacancy of As. At a charge of +2 it has in effect become P on Zn's site beside a vacancy of P. No barrier to that change was calculated, so a plain vacancy may persist, with other levels. Only the nearest neighbours are listed, so longer bonds may be left out.", "The study in r²SCAN has these doubts, which the hybrid hasn't tested. With the Fermi level at the valence-band top, Ge on Zn's site and a distant vacancy of Ge together may cost less, so there this vacancy may turn into such a pair.", "The charge +1 is stable by only 0.08 eV, which is within this method's error, so it may not be stable at all.", "Separate calculations, on this crystal or similar ones, suggest that, at a charge of +2, the vacancy may have a lower structure than this search found. So the values that this is estimated to change most aren't given, and others may be off by some tenths of an eV. The other values and notes are for the structures that were found, which may persist behind a barrier that wasn't calculated."]}, "run_times": {"this_property": ["Our DFT code, r²SCAN single point (8 atoms, 60 k-points): 5 s on 4 vCPUs (AMD EPYC 9R45).", "Our DFT code, HSE06 single point with band energies (8 atoms, 5×5×5 k-mesh, bands at 4 k-points): 97 s on 16 vCPUs (AMD EPYC).", "Our DFT code, r²SCAN single point with band energies (8 atoms, 128 k-points, bands at 4 k-points): 7 s on 4 vCPUs (AMD EPYC 9R45).", "Our DFT code, r²SCAN DFPT Γ-point phonons, permittivity and Born charges with their ground state (8 atoms, 96 k-points, 384-point k-mesh for the density and further k-points of its own for the field's response): 97 s on 16 vCPUs (AMD EPYC).", "pydefect, finite-size charge corrections, 19 runs: 2 to 3 s each on 4 vCPUs (AMD EPYC), summing to 45 s.", "Its runs, timed or not, include those on the perfect crystal, and the semilocal search for the defect's structures."]}}